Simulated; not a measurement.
{"formula": "EuYCuSeS2", "space_group": "Cmcm", "property": "orbital make-up of the electronic states", "method": {"name": "r²SCAN, with Löwdin's projections of the states", "program": "our DFT code", "known_error": "In our tests on 61 crystals, our DFT code and VASP agreed within 0.05 eV on a centre and 1 point on a share nine times in ten, but another choice of orbitals often changes a share by 10 to 60% of itself, and typically moves a centre by 0.1 eV, or by 0.3 for an early metal's d and 0.7 for a metal's p."}, "notes": ["Our DFT code projects the states on free atoms' orbitals, made orthogonal by Löwdin's method, and our own script averages over energy, so counts and shares are approximate.", "A shell's centre is the mean energy of the middle 80% of its filled states, over all its element's atoms, and its marks are the means around their 10% and 90% points. Its count includes its share of the bonds, so a formally empty shell has one too.", "Energies are from the valence-band top, and states are counted down to −12 eV, or −17 for Eu 5d, Y 4d, Se 4p and S 3p. A shell may have gaps between its marks, so its centre is a mean and needn't be a level. Weight in a distant band can pull a mark far out, and the centre too.", "The shares of the highest filled and the lowest empty state are means over any states that are degenerate with them. Those within 0.3 eV can differ, since a flatter band nearby can outweigh that state.", "The rest of the states lies in shells that aren't named, such as most elements' outer s, or in no orbital, as between the atoms. Most metals' empty p shells aren't projected on, so their neighbours' counts and shares take in part of that weight.", "The d shells of Eu and Y are wide enough to take in part of the neighbours' states, so their weight in the filled states can be too high.", "These states are calculated without spin–orbit coupling, which would split Eu 4f and Se 4p.", "The remaining notes are on the crystal's structure and ground state.", "r²SCAN can make the volume of a compound of divalent Eu 5% too small.", "r²SCAN puts europium's filled 4f states too high, so the real gap may be much wider than r²SCAN's.", "r²SCAN can choose the wrong magnetic order, or give one to a crystal that really has none."], "caution": "The crystal's structure or ground state is in some doubt; see the notes after the results.", "structure": {"cell": {"a": 3.943, "b": 13.091, "c": 10.51}, "sites": [["Eu", "4c", 0, 0.2352, 0.25], ["Y", "4a", 0, 0, 0], ["Cu", "4c", 0, 0.5262, 0.25], ["Se", "4c", 0, 0.9124, 0.25], ["S", "8f", 0, 0.3669, 0.5752]], "relaxed_in": "r²SCAN", "starting_structure": "a calculated one from the Open Quantum Materials Database"}, "values": {"filled_shells": {"Eu 5d": {"electrons_per_atom": 1.4, "centre_eV": null, "lower_mark_eV": null, "upper_mark_eV": -2.2}, "Eu 4f": {"electrons_per_atom": 6.9, "centre_eV": -0.1, "lower_mark_eV": -0.2, "upper_mark_eV": 0.0}, "Y 4d": {"electrons_per_atom": 1.9, "centre_eV": null, "lower_mark_eV": null, "upper_mark_eV": -2.1}, "Cu 3d": {"electrons_per_atom": 9.7, "centre_eV": -3.18, "lower_mark_eV": -4.7, "upper_mark_eV": -1.9}, "Se 4p": {"electrons_per_atom": 4.7, "centre_eV": -4.25, "lower_mark_eV": -5.8, "upper_mark_eV": -1.9}, "S 3p": {"electrons_per_atom": 4.8, "centre_eV": -4.12, "lower_mark_eV": -5.5, "upper_mark_eV": -2.2}}, "shares_within_0.3_eV_of_the_valence_band_top_percent": {"Eu 4f": 97, "Y 4d": 1, "S 3p": 1}, "shares_within_0.3_eV_of_the_conduction_band_bottom_percent": {"Y 4d": 42, "Eu 5d": 27, "Eu 4f": 15, "S 3p": 5, "Cu 3d": 4, "Se 4p": 2, "the rest": 5}, "shares_of_the_highest_filled_state_percent": {"Eu 4f": 93, "Se 4p": 4, "Cu 3d": 2}, "shares_of_the_lowest_empty_state_percent": {"Eu 4f": 39, "Y 4d": 24, "Eu 5d": 22, "Cu 3d": 5, "Se 4p": 3, "S 3p": 3, "the rest": 4}, "other_spins_edge_below_the_valence_band_top_eV": 1.22, "other_spins_edge_above_the_conduction_band_bottom_eV": 0.05, "top_and_bottom_have_opposite_spins": false}, "ground_state": {"method": "r²SCAN", "program": "our DFT code", "energy_above_hull_meV_per_atom": 18, "magnetic_order": "ferromagnetic", "kind_of_order_is_decided_in_this_method": false}, "notes_on_the_results": {"notes": ["Part of Eu 5d lies far down, among the s bands, which pull its lower mark down to −13.9 eV, and can pull its centre too, which comes out at −5.68 eV, so neither is given as a value.", "Part of Y 4d lies far down, among the s bands, which pull its lower mark down to −12.5 eV, and can pull its centre too, which comes out at −4.87 eV, so neither is given as a value.", "The remaining notes are on the crystal's structure and ground state.", "The magnetic order is undecided, since the lowest states are too close to rank with confidence."]}, "run_times": {"this_property": ["Our DFT code, r²SCAN single point with density of states (12 atoms, 192 k-points, 1,350-point k-mesh for the density of states, spin-polarised): 2.0 min on 16 vCPUs (Intel Xeon)."]}}